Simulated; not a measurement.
{"formula": "LiCu3TiS4", "space_group": "P-43m", "property": "the band gap as a Kohn–Sham gap plus an explicit derivative discontinuity", "method": {"name": "the GLLB-SC potential, starting from the crystal as relaxed in r²SCAN", "program": "GPAW 26.7.0", "run_in": "GLLB-SC", "in_general": "Kuisma and colleagues' potential (2010) models exact exchange, and jumps when an electron is added. It runs self-consistently on the ground state's structure, in any antiferromagnetic order, without spin–orbit coupling. Against measured gaps (Tran and Blaha's list, 2017), at measured cells, ours err by 0.35 eV without bias for 29 common s–p semiconductors. They average 0.8 eV too high for 19 wide-gap insulators, and 0.9 too low for four copper(I) compounds. GPAW gives the levels and the discontinuity, and our own scripts find the band edges. Any check in JDFTx uses pseudopotentials from an atomic solver of our own, since it can't read GPAW's files."}, "structure": {"cell": {"a": 5.475}, "sites": [["Li", "1a", 0, 0, 0], ["Cu", "3c", 0, 0.5, 0.5], ["Ti", "1b", 0.5, 0.5, 0.5], ["S", "4e", 0.2603, 0.2603, 0.2603]], "relaxed_in": "r²SCAN", "starting_structure": "a calculated one, made by putting other elements into a structure from the Materials Project or the Crystallography Open Database and relaxing it with the learned potential PET-OMat"}, "values": {"band_gap_in_GLLB-SC_in_eV": 2.72, "excess_of_the_least_direct_gap_over_the_band_gap_in_GLLB-SC_in_eV": 0.38}, "notes_on_the_results": {"notes": ["Band gap in GLLB-SC, by GPAW, on the structure that r²SCAN gave: 2.72 eV, indirect, from R to X. The least direct gap is 3.10 eV, at a point near k = (0.5, 0.5, 0.28). Here k is in the reciprocal axes of the conventional cell.", "The Kohn–Sham levels lie 2.05 eV apart, and the derivative discontinuity raises the empty ones by 0.67 eV.", "Band gap in r²SCAN itself, by our DFT code in the ground state: 1.72 eV, indirect, from R to X."]}, "run_times": {"this_calculation": ["GPAW, GLLB-SC ground state and band-edge search (9 atoms, 54 k-points): 78 s on 16 vCPUs (Intel Xeon)."]}}